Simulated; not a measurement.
{"formula": "MgCrZn4", "space_group": "F-43m", "property": "relaxed structure and formation energy", "method": {"name": "r²SCAN", "program": "dft", "known_error": "On magnetic metals in our tests, it missed measured formation enthalpies by 0.08 eV per atom and volumes by 2% on average. Its competing phases and elements may have used any of our builds. Put on one zero, their energies agreed within 0.13 meV per atom in nine of ten, but about one magnetic run in fifty ended in another state."}, "notes": ["A learned potential took the relaxation's first steps, and DFT finished it. No distortion of lower symmetry was looked for, except any that an order of spins or orbitals brings, so the crystal may be unstable against one.", "The hull is built from a list of measured and predicted phases of these elements, in the same method. Most of those were relaxed by a learned potential and then loosely by DFT, which in a few left the potential's cell as it was.", "In our tests the cohesive energies of 22 transition metals missed by 0.4 eV per atom on average, and a compound carries its elements' errors in proportion.", "The states at the Fermi level are averaged over about 0.1 eV.", "Our list of phases has no other structure of this formula, so none was compared.", "r²SCAN puts the magnetic metals Cr, Fe and Co too low in energy beside many of their compounds, so one that has been made can seem unstable, most of all where that element is among its competing phases. In our tests, the formation energies of CoSb, Co₂P, Zr₂Co, HfCo₂, FeGe, FeSi and Cr₃Si lay about 0.1 to 0.2 eV per atom above measured ones, but those of Pt's alloys with Cr or Fe (CrPt₃, FePt, FePt₃ and Fe₃Pt) lay about as far below.", "r²SCAN can give a metal moments that are too large, or that the real one lacks, and can choose the wrong order."], "values": {"formation_energy_eV_per_atom": -0.102, "energy_above_hull_meV_per_atom": 37, "cohesive_energy_eV_per_atom": 1.95, "band_gap_eV": 0.0, "states_at_fermi_level_per_eV_per_atom": 0.19, "unenhanced_sommerfeld_coefficient_mJ_per_K2_per_mol_of_atoms": 0.45, "density_g_per_cm3": 6.15, "volume_Å3_per_atom": 15.19, "magnetic_order": "ferromagnetic", "kind_of_order_is_decided_in_this_method": true, "net_moment_μB_per_formula_unit": 4.07, "dimensions_of_bonding": 3, "is_polar": false, "nearest_neighbours_Å": {"Zn–Zn": 2.52, "Cr–Zn": 2.96, "Mg–Zn": 2.96}, "neighbours": {"Mg": "12 Zn at 2.96 Å and 4 Cr at 3.09 Å", "Cr": "12 Zn at 2.96 Å and 4 Mg at 3.09 Å", "Zn": "6 Zn (3 at 2.52 and 3 at 2.54 Å), 3 Cr at 2.96 Å and 3 Mg at 2.96 Å [icosahedron]"}, "lowest_mixture_of_other_formulas": [{"formula": "CrZn2", "space_group": "P6_3/mmc", "share_of_atoms": 0.5, "formation_energy_eV_per_atom": -0.114, "structure_is_by_analogy": true}, {"formula": "MgZn2", "space_group": "P6_3/mmc", "share_of_atoms": 0.5, "formation_energy_eV_per_atom": -0.165, "structure_is_from": "the Materials Project"}], "energy_above_that_mixture_meV_per_atom": 37}, "structure": {"cell": {"a": 7.144}, "sites": [["Mg", "4a", 0, 0, 0], ["Cr", "4c", 0.25, 0.25, 0.25], ["Zn", "16e", 0.6245, 0.6245, 0.6245]], "relaxed_in": "r²SCAN", "before_relaxation": {"source": "a calculated one from the Alexandria database", "space_group": "F-43m", "cell": {"a": 7.212}, "sites": [["Mg", "4a", 0, 0, 0], ["Cr", "4c", 0.25, 0.25, 0.25], ["Zn", "16e", 0.6245, 0.6245, 0.6245]]}}, "notes_on_the_results": {"notes": ["The formation energy is relative to hcp Mg, antiferromagnetic bcc Cr and hcp Zn.", "Its electrons could fill whole bands, but these overlap the next by at least 1.62 eV."]}, "run_times": {"relaxation_and_ground_state": ["The learned potential PET-OMat, first guess at the structure, which DFT may not use (6 atoms): 10 s on 4 vCPUs (AMD EPYC).", "r²SCAN single point, 7 runs (spin-polarised): from 5 s (6 atoms, 7×7×7 k-mesh, light settings) to 14 s (12 atoms, 256 k-points, light settings) on 4 vCPUs, summing to 64 s.", "r²SCAN single point, 3 runs (spin-polarised): from 13 s (24 atoms, 128 k-points, light settings) to 15 s (12 atoms, 500 k-points) on 16 vCPUs (AMD EPYC), summing to 42 s.", "r²SCAN relaxation (6 atoms, 432 k-points, spin-polarised, 5 steps): 12 s on 4 vCPUs (AMD EPYC).", "r²SCAN relaxation (12 atoms, 500 k-points, spin-polarised, 5 steps): 18 s on 16 vCPUs (AMD EPYC).", "r²SCAN single point with band energies (6 atoms, 1,024 k-points, bands at 96 k-points, spin-polarised): 19 s on 4 vCPUs (Intel Xeon).", "Together these used 23 vCPU-minutes."]}}